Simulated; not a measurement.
{"material": "amorphous SiO₂/largely crystalline HfO₂ with an oxide layer of 75% Nb and 25% Al", "family": "dipole layers between amorphous silica and largely crystalline hafnia", "design": {"dopant": "Nb", "codopant": "Al", "share": 25}, "added_cations_1e14_per_cm2": {"Al": 1.81, "Nb": 5.44}, "method": "Learned potentials made this structure. NEP89 quenched the two films, and PET-MAD relaxed them, and then, with every mass set to 25 u, melted the middle of the stack at 5000 K, held it at 3200 K for 4.5 ps, cooled it to 1400 K in 9 ps and then to 100 K, and relaxed it. r²SCAN at 500 eV (PAW, Γ point, dipole correction) then relaxed it for up to 12 steps, towards 0.12 eV/Å. Atoms tagged 0 stayed where the potentials put them, and those tagged 2 moved as one body. The undoped stacks' and crystalline oxides' values were calculated beforehand in the DFT code, with the same PAW files. A threshold shift is the vacuum step of a blank, which is the same stack with a layer of HfO₂, less this stack's.", "check_against_measurements": "This method missed its check: for six elements, differences between mean shifts were 0.32 V off, where 0.25 was allowed and predicting no change gives 0.44. That supports a large change's direction, and not its size. The other quantities are unchecked. Measured with Al alone, in other stacks: +40 mV for each 10¹⁴/cm² (Suarez-Segovia et al., IEEE Electron Device Letters), and +0.12 V for 0.56 nm of its oxide (Zheng et al., IEEE Transactions on Electron Devices, 2022). No measured shift was compared for Nb.", "limits": "There is no silicon channel, gate metal or fixed charge, and the layer was put at the interface by hand. The potentials have no explicit long-range electrostatics. PET-MAD's energies favour large dipoles more than r²SCAN's do, so it probably exaggerates differences between layers. The slab's free faces can set its gap. The melt's height is fixed by an assumed volume for each oxide, which the added thickness mostly repeats.", "note": "This is one small glass. Its step scatters from glass to glass by 0.6 to 1.2 V, depending on the layer, so only the mean of many is a prediction. A state's shares are as the DFT code divides it among the atoms, and another division would give other shares.", "zero_of_the_shifts": "The blank only adds HfO₂ to HfO₂, which should shift nothing, yet its vacuum step lies 0.26 ± 0.05 V from that of the stack with no layer, for an unknown cause. So the zero of these shifts is unsure by about that much, and those from the blank were mostly more negative than the measured ones. This layer's mean shift is negative from the blank and positive from the stack with no layer, so the calculation doesn't show which way it moves a threshold.", "threshold_shift_of_all_cells_V": {"mean": -0.023, "standard_error": 0.067, "cells": 127, "mean_from_the_stack_with_no_layer": 0.238}, "r2SCAN": {"vacuum_step_hafnia_less_silica_eV": -1.873, "slab_gap_eV": 2.515, "highest_filled_state_shares": {"Si": 0.04, "O": 0.95, "Hf": 0.0, "Nb": 0.0, "Al": 0.01}, "lowest_empty_state_shares": {"Si": 0.02, "O": 0.32, "Hf": 0.01, "Nb": 0.65, "Al": 0.0}, "threshold_shift_V": -0.432, "largest_force_left_eV_per_angstrom": 0.096, "dopants": {"Al": {"effective_coordination_number": 3.94, "oxygen_bond_angstrom": 1.748, "share_of_its_oxygens_on_Si": 0.62, "share_of_its_oxygens_on_Hf": 0.25}, "Nb": {"effective_coordination_number": 4.44, "oxygen_bond_angstrom": 1.899, "share_of_its_oxygens_on_Si": 0.46, "share_of_its_oxygens_on_Hf": 0.54}}, "Si_O_Si_bridges": 37, "oxygens_on_one_Si": 22, "O_O_bonds": 0}, "structure_from_the_learned_potentials": {"cell_angstrom": [10.5, 10.5, 30.0], "elements": "Si O Si Si Si O O Si O O Si O O O O O Si O Si O O O O Si O Si Si O O O O Si O O O Si Si Si O O O Si Si Si Si O Si O O O O O O Si O O Si O O O O O O O O O Si O O Si O O Hf Hf O O O O Hf O Hf O O O O O O O Hf O O O O Hf Hf O O O Hf Hf O O Hf Hf O O O Hf O O O O O O O Hf Hf O Hf O O O O O O O O Hf O Hf O Hf Hf O O Hf O Hf O Hf O Hf Hf O O O O Nb O O O O Nb Al Nb Nb O O Nb Nb O O O O O O Al O O O", "tags": "00010100000110000111010101100011010000111011011010101100001101001110101121222121112211121121222212212221221122112221221111221112121121122122111111111111111111111111111111", "positions_angstrom": [[4.517, 4.554, 6.46], [3.075, 4.313, 7.154], [4.161, 9.939, 6.477], [4.918, 9.754, 11.536], [8.043, 7.101, 6.543], [4.307, 0.372, 10.489], [4.951, 3.144, 5.804], [3.866, 0.668, 8.958], [1.1, 3.578, 8.82], [8.564, 9.489, 8.909], [5.426, 1.963, 6.821], [9.922, 0.386, 10.626], [7.124, 10.092, 16.722], [9.339, 2.092, 8.548], [1.422, 2.11, 6.713], [8.844, 5.83, 5.946], [1.598, 0.598, 7.294], [6.136, 10.332, 12.344], [4.73, 2.272, 14.131], [7.314, 0.957, 10.313], [9.036, 8.365, 6.605], [1.004, 5.466, 12.307], [6.899, 2.22, 7.386], [1.95, 7.379, 16.99], [2.257, 0.732, 8.772], [5.129, 6.798, 11.21], [8.42, 10.308, 10.277], [7.51, 6.721, 8.04], [4.508, 1.939, 8.175], [8.569, 0.456, 6.652], [10.144, 9.626, 12.93], [8.732, 8.824, 12.822], [5.689, 4.797, 7.567], [3.661, 6.202, 11.667], [2.621, 10.382, 6.258], [6.006, 6.187, 8.339], [9.541, 4.578, 6.662], [8.461, 1.982, 7.167], [3.914, 9.295, 12.723], [5.709, 5.997, 9.93], [8.168, 9.101, 11.354], [9.264, 9.726, 7.441], [2.298, 6.408, 12.495], [0.276, 2.684, 16.114], [1.624, 3.633, 7.267], [8.002, 2.282, 12.562], [0.219, 0.353, 12.015], [5.227, 0.574, 6.006], [5.131, 8.338, 10.746], [0.638, 4.596, 6.403], [0.104, 1.83, 12.651], [5.017, 7.252, 7.618], [7.947, 9.309, 14.13], [2.34, 9.315, 12.872], [9.304, 4.631, 8.296], [4.519, 5.859, 5.469], [5.155, 7.275, 5.992], [0.322, 10.137, 7.486], [2.369, 6.072, 14.149], [1.79, 0.02, 11.958], [6.736, 7.377, 5.608], [10.456, 3.399, 17.518], [4.384, 8.617, 5.571], [4.37, 9.854, 8.117], [7.174, 7.331, 15.711], [9.682, 3.493, 10.748], [9.434, 2.881, 12.23], [8.979, 3.137, 6.145], [2.067, 9.46, 14.466], [10.008, 3.449, 9.18], [9.288, 5.882, 15.066], [6.373, 0.096, 19.465], [3.674, 2.935, 23.011], [2.025, 1.333, 20.434], [8.917, 1.524, 22.525], [3.676, 1.563, 24.485], [1.926, 4.053, 22.708], [1.577, 10.145, 19.402], [0.175, 2.939, 23.006], [7.2, 7.836, 20.87], [5.458, 6.731, 20.388], [3.454, 6.977, 16.538], [5.422, 1.525, 22.525], [3.671, 6.823, 24.456], [3.648, 2.73, 20.883], [1.407, 8.945, 16.873], [3.701, 10.196, 17.29], [1.929, 9.31, 22.697], [1.798, 6.522, 20.456], [7.082, 2.696, 20.685], [7.174, 4.384, 24.529], [0.138, 5.323, 20.817], [3.67, 4.381, 24.531], [0.177, 8.193, 22.977], [5.422, 5.531, 24.094], [8.922, 4.05, 22.714], [0.836, 6.334, 16.476], [3.68, 9.619, 24.515], [8.927, 0.269, 24.102], [7.58, 3.226, 15.656], [5.422, 4.051, 22.719], [0.176, 4.383, 24.524], [7.177, 8.19, 22.981], [5.412, 1.578, 20.461], [0.173, 6.823, 24.449], [5.42, 6.778, 22.503], [8.971, 4.619, 19.13], [0.126, 8.902, 18.676], [5.431, 9.308, 22.7], [1.926, 6.783, 22.498], [1.082, 3.796, 15.166], [5.338, 5.294, 18.616], [7.171, 1.565, 24.486], [0.178, 9.621, 24.515], [0.176, 1.564, 24.476], [6.99, 3.974, 19.03], [3.678, 8.191, 22.978], [7.171, 6.823, 24.457], [8.745, 6.462, 20.405], [5.233, 2.78, 18.843], [2.102, 7.613, 18.684], [9.348, 2.343, 15.448], [8.918, 6.78, 22.499], [7.181, 9.62, 24.52], [7.494, 6.881, 18.338], [3.63, 8.014, 20.833], [1.74, 5.049, 18.969], [1.926, 5.531, 24.087], [3.684, 1.127, 14.769], [7.171, 2.937, 23.012], [10.003, 6.957, 18.781], [5.807, 6.674, 17.231], [8.924, 5.531, 24.09], [7.661, 2.311, 17.724], [3.676, 5.499, 20.501], [5.429, 0.269, 24.104], [1.93, 1.527, 22.523], [9.075, 6.396, 17.089], [8.926, 9.308, 22.698], [1.929, 0.269, 24.101], [5.944, 2.29, 15.223], [3.584, 4.01, 19.087], [3.524, 9.21, 19.128], [0.29, 2.57, 20.765], [9.685, 4.118, 13.27], [9.323, 8.401, 16.808], [1.206, 1.351, 16.262], [2.566, 0.102, 15.884], [7.432, 4.788, 16.92], [3.823, 0.244, 20.35], [3.41, 4.189, 17.005], [7.286, 4.542, 14.074], [0.336, 5.225, 14.165], [8.017, 8.944, 15.778], [7.643, 0.499, 18.217], [3.574, 5.068, 15.438], [3.84, 3.647, 14.264], [6.995, 5.336, 20.572], [0.288, 3.885, 19.39], [7.292, 6.324, 13.954], [9.297, 10.403, 18.806], [6.031, 6.602, 12.583], [5.304, 5.698, 15.406], [8.714, 7.164, 12.968], [5.238, 2.245, 12.635], [5.068, 7.938, 18.655], [6.629, 1.434, 11.894], [1.756, 7.91, 12.336], [2.022, 2.599, 18.929], [0.243, 8.066, 20.764]]}, "structure_after_r2SCAN": {"cell_angstrom": [10.5, 10.5, 30.0], "elements": "Si O Si Si Si O O Si O O Si O O O O O Si O Si O O O O Si O Si Si O O O O Si O O O Si Si Si O O O Si Si Si Si O Si O O O O O O Si O O Si O O O O O O O O O Si O O Si O O Hf Hf O O O O Hf O Hf O O O O O O O Hf O O O O Hf Hf O O O Hf Hf O O Hf Hf O O O Hf O O O O O O O Hf Hf O Hf O O O O O O O O Hf O Hf O Hf Hf O O Hf O Hf O Hf O Hf Hf O O O O Nb O O O O Nb Al Nb Nb O O Nb Nb O O O O O O Al O O O", "tags": "00010100000110000111010101100011010000111011011010101100001101001110101121222121112211121121222212212221221122112221221111221112121121122122111111111111111111111111111111", "positions_angstrom": [[4.517, 4.554, 6.46], [3.075, 4.313, 7.154], [4.161, 9.939, 6.477], [5.037, 9.856, 11.509], [8.043, 7.101, 6.543], [4.363, 0.439, 10.476], [4.951, 3.144, 5.804], [3.866, 0.668, 8.958], [1.1, 3.578, 8.82], [8.564, 9.489, 8.909], [5.426, 1.963, 6.821], [10.048, 0.435, 10.568], [7.272, 10.49, 16.753], [9.339, 2.092, 8.548], [1.422, 2.11, 6.713], [8.844, 5.83, 5.946], [1.598, 0.598, 7.294], [6.204, 10.485, 12.351], [4.942, 2.62, 14.134], [7.437, 1.048, 10.339], [9.036, 8.365, 6.605], [1.087, 5.69, 12.247], [6.899, 2.22, 7.386], [2.092, 7.837, 16.989], [2.257, 0.732, 8.772], [5.242, 6.932, 11.192], [8.52, 10.375, 10.264], [7.51, 6.721, 8.04], [4.508, 1.939, 8.175], [8.569, 0.456, 6.652], [10.315, 9.789, 12.914], [8.845, 9.086, 12.896], [5.689, 4.797, 7.567], [3.755, 6.418, 11.687], [2.621, 10.382, 6.258], [6.006, 6.187, 8.339], [9.541, 4.578, 6.662], [8.461, 1.982, 7.167], [4.042, 9.349, 12.686], [5.734, 6.038, 9.94], [8.283, 9.23, 11.407], [9.264, 9.726, 7.441], [2.371, 6.635, 12.47], [0.402, 3.018, 16.149], [1.624, 3.633, 7.267], [8.119, 2.368, 12.612], [0.363, 0.481, 11.948], [5.227, 0.574, 6.006], [5.311, 8.461, 10.702], [0.638, 4.596, 6.403], [0.226, 1.956, 12.593], [5.017, 7.252, 7.618], [8.113, 9.785, 14.134], [2.479, 9.522, 12.865], [9.304, 4.631, 8.296], [4.519, 5.859, 5.469], [5.155, 7.275, 5.992], [0.322, 10.137, 7.486], [2.427, 6.303, 14.13], [1.946, 0.197, 11.904], [6.736, 7.377, 5.608], [10.58, 3.803, 17.515], [4.384, 8.617, 5.571], [4.37, 9.854, 8.117], [7.452, 7.728, 15.742], [9.694, 3.563, 10.74], [9.522, 2.975, 12.232], [8.979, 3.137, 6.145], [2.263, 9.798, 14.446], [10.008, 3.449, 9.18], [9.42, 5.975, 15.151], [6.461, 0.603, 19.481], [3.8, 3.507, 22.987], [2.152, 1.866, 20.404], [9.043, 2.096, 22.502], [3.802, 2.135, 24.461], [2.053, 4.625, 22.685], [1.722, 10.684, 19.351], [0.301, 3.511, 22.982], [7.316, 8.385, 20.837], [5.57, 7.277, 20.364], [3.566, 7.407, 16.475], [5.549, 2.097, 22.501], [3.798, 7.395, 24.432], [3.775, 3.293, 20.861], [1.58, 9.411, 16.836], [3.88, 10.652, 17.233], [2.055, 9.882, 22.673], [1.872, 7.06, 20.442], [7.201, 3.242, 20.678], [7.301, 4.956, 24.505], [0.238, 5.843, 20.793], [3.797, 4.953, 24.507], [0.304, 8.765, 22.953], [5.549, 6.103, 24.071], [9.049, 4.622, 22.69], [0.922, 6.824, 16.565], [3.806, 10.191, 24.491], [9.053, 0.841, 24.079], [7.736, 3.578, 15.733], [5.548, 4.623, 22.695], [0.303, 4.955, 24.5], [7.303, 8.762, 22.957], [5.536, 2.133, 20.444], [0.3, 7.395, 24.425], [5.546, 7.35, 22.479], [9.116, 5.169, 19.027], [0.278, 9.423, 18.611], [5.558, 9.88, 22.676], [2.053, 7.355, 22.475], [1.207, 4.078, 15.148], [5.465, 5.837, 18.622], [7.298, 2.137, 24.462], [0.305, 10.193, 24.491], [0.302, 2.136, 24.452], [7.123, 4.507, 19.011], [3.805, 8.763, 22.955], [7.298, 7.395, 24.434], [8.841, 7.005, 20.381], [5.359, 3.322, 18.823], [2.27, 8.124, 18.67], [9.475, 2.636, 15.505], [9.045, 7.352, 22.476], [7.307, 10.192, 24.496], [7.649, 7.345, 18.338], [3.805, 8.587, 20.812], [1.857, 5.579, 18.944], [2.052, 6.103, 24.064], [3.812, 1.554, 14.731], [7.298, 3.509, 22.988], [10.122, 7.514, 18.804], [5.987, 7.183, 17.225], [9.05, 6.103, 24.066], [7.786, 2.748, 17.766], [3.785, 6.054, 20.482], [5.556, 0.841, 24.08], [2.056, 2.099, 22.5], [9.256, 6.857, 17.071], [9.053, 9.88, 22.674], [2.056, 0.841, 24.077], [6.138, 2.603, 15.245], [3.716, 4.558, 19.084], [3.671, 9.749, 19.108], [0.42, 3.111, 20.736], [9.786, 4.252, 13.231], [9.516, 8.878, 16.789], [1.351, 1.707, 16.313], [2.723, 0.498, 15.841], [7.462, 5.205, 16.91], [3.943, 0.813, 20.3], [3.596, 4.697, 16.957], [7.38, 4.773, 14.067], [0.386, 5.408, 14.089], [8.194, 9.386, 15.772], [7.756, 0.929, 18.24], [3.774, 5.525, 15.38], [4.18, 4.084, 14.282], [7.129, 5.867, 20.555], [0.42, 4.404, 19.352], [7.289, 6.55, 14.039], [9.406, 10.857, 18.84], [6.174, 6.771, 12.546], [5.503, 6.299, 15.296], [8.79, 7.46, 13.207], [5.404, 2.473, 12.63], [5.211, 8.457, 18.611], [6.745, 1.567, 11.905], [1.82, 8.13, 12.377], [2.167, 3.134, 18.908], [0.43, 8.622, 20.755]]}, "run_times": ["melt and quench of 2 cells with the learned potential PET-MAD, 64 runs (170 atoms): 2,141 to 6,332 s each on 4 vCPUs (AMD EPYC, Intel Xeon).", "r²SCAN relaxation, 128 runs (170 atoms): 119 to 1,205 s each on 16 vCPUs (AMD EPYC, Intel Xeon).", "HSE06 single point, 4 runs (170 atoms): 407 to 812 s each on 16 vCPUs (AMD EPYC)."]}